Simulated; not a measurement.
{"formula": "C6H10CdCl4N2", "space_group": "P2_1/c", "property": "Bader charges", "method": {"name": "r²SCAN+rVV10, with Bader's analysis of the density", "program": "our DFT code", "known_error": "In our tests on over 100 crystals, our DFT code's and VASP's mean charges of an element differed by 0.01 e in the median, and by about 0.3 e at most, in perchlorates, where our DFT code's match a calculation with all the electrons."}, "notes": ["Sites are numbered by element in the order of the structure's list, and are given only where an element's atoms differ by 0.05 e or more.", "A Bader charge is not an oxidation state: in a salt it's usually smaller, and in an alloy it also counts how the atoms share the space.", "Our own script averages the atoms' charges, and gives any maximum of the density on a bond between two like atoms of a non-metal or metalloid to those atoms.", "The remaining notes are on the crystal's structure and ground state.", "The gap in r²SCAN+rVV10 is typically 20 to 30% too narrow, by our tests."], "structure": {"cell": {"a": 10.398, "b": 7.354, "c": 7.246, "beta": 94.05}, "sites": [["N", "4e", 0.2376, 0.0348, 0.5696], ["H", "4e", 0.177, 0.552, 0.9916], ["H", "4e", 0.2102, 0.1682, 0.5386], ["H", "4e", 0.2235, 0.0182, 0.7095], ["H", "4e", 0.3356, 0.6892, 0.8257], ["H", "4e", 0.4327, 0.2156, 0.7382], ["Cd", "2a", 0, 0, 0], ["C", "4e", 0.3731, 0.0134, 0.5354], ["C", "4e", 0.4081, 0.6079, 0.9016], ["C", "4e", 0.4629, 0.1216, 0.6346], ["Cl", "4e", 0.0356, 0.6979, 0.8066], ["Cl", "4e", 0.2436, 0.0457, 1.0045]], "relaxed_in": "r²SCAN+rVV10", "starting_structure": "a measured one from the Crystallography Open Database"}, "values": {"mean_charges_e": {"N": -1.18, "H": 0.34, "Cd": 1.22, "C": 0.1, "Cl": -0.7}, "charges_of_unlike_sites_e": {"H1": 0.5, "H2": 0.49, "H3": 0.49, "H4": 0.1, "H5": 0.1, "C1": 0.25, "C2": 0.02, "C3": 0.01}, "mean_basin_volumes_Å3": {"N": 13.3, "H": 4.1, "Cd": 15.6, "C": 10.9, "Cl": 31.2}}, "ground_state": {"method": "r²SCAN+rVV10", "program": "our DFT code", "energy_above_hull_meV_per_atom": 124, "magnetic_order": "none"}, "run_times": {"this_property": ["Our DFT code, r²SCAN+rVV10 single point with Bader charges (46 atoms, 72 k-points): 21 s on 16 vCPUs (AMD EPYC)."]}}